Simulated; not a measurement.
{"material": "amorphous SiO₂/largely crystalline HfO₂ with an oxide layer of 50% La and 50% Na", "family": "dipole layers between amorphous silica and largely crystalline hafnia", "design": {"dopant": "Na", "codopant": "La", "share": 50}, "added_cations_1e14_per_cm2": {"La": 3.63, "Na": 3.63}, "method": "Learned potentials made this structure. NEP89 quenched the two films, and PET-MAD relaxed them, and then, with every mass set to 25 u, melted the middle of the stack at 5000 K, held it at 3200 K for 4.5 ps, cooled it to 1400 K in 9 ps and then to 100 K, and relaxed it. r²SCAN at 500 eV (PAW, Γ point, dipole correction) then relaxed it for up to 12 steps, towards 0.12 eV/Å. Atoms tagged 0 stayed where the potentials put them, and those tagged 2 moved as one body. The undoped stacks' and crystalline oxides' values were calculated beforehand in the DFT code, with the same PAW files. A threshold shift is the vacuum step of a blank, which is the same stack with a layer of HfO₂, less this stack's.", "check_against_measurements": "This method missed its check: for six elements, differences between mean shifts were 0.32 V off, where 0.25 was allowed and predicting no change gives 0.44. That supports a large change's direction, and not its size. The other quantities are unchecked. No measured shift was compared for Na.", "limits": "There is no silicon channel, gate metal or fixed charge, and the layer was put at the interface by hand. The potentials have no explicit long-range electrostatics. PET-MAD's energies favour large dipoles more than r²SCAN's do, so it probably exaggerates differences between layers. The slab's free faces can set its gap. The melt's height is fixed by an assumed volume for each oxide, which the added thickness mostly repeats.", "note": "This is one small glass. Its step scatters from glass to glass by 0.6 to 1.2 V, depending on the layer, so only the mean of many is a prediction. A state's shares are as the DFT code divides it among the atoms, and another division would give other shares.", "zero_of_the_shifts": "The blank only adds HfO₂ to HfO₂, which should shift nothing, yet its vacuum step lies 0.26 ± 0.05 V from that of the stack with no layer, for an unknown cause. So the zero of these shifts is unsure by about that much, and those from the blank were mostly more negative than the measured ones.", "threshold_shift_of_all_cells_V": {"mean": -1.167, "standard_error": 0.083, "cells": 125, "mean_from_the_stack_with_no_layer": -0.897}, "r2SCAN": {"vacuum_step_hafnia_less_silica_eV": 0.304, "slab_gap_eV": 3.863, "highest_filled_state_shares": {"O": 0.95, "Si": 0.0, "Hf": 0.05, "Na": 0.0, "La": 0.0}, "lowest_empty_state_shares": {"O": 0.65, "Si": 0.3, "Hf": 0.0, "Na": 0.03, "La": 0.02}, "threshold_shift_V": -1.854, "largest_force_left_eV_per_angstrom": 0.098, "dopants": {"La": {"effective_coordination_number": 4.72, "oxygen_bond_angstrom": 2.38, "share_of_its_oxygens_on_Si": 0.36, "share_of_its_oxygens_on_Hf": 0.71}, "Na": {"effective_coordination_number": 3.93, "oxygen_bond_angstrom": 2.353, "share_of_its_oxygens_on_Si": 0.71, "share_of_its_oxygens_on_Hf": 0.41}}, "Si_O_Si_bridges": 43, "oxygens_on_one_Si": 10, "O_O_bonds": 0}, "structure_from_the_learned_potentials": {"cell_angstrom": [10.5, 10.5, 29.0], "elements": "O O Si O O O O O O O Si O O O Si Si O O Si Si O O Si Si O O Si O Si Si O Si Si Si Si Si O Si Si O Si O Si O O O O O Si O O O O O O Si O O O O O O O Si O O Si O O O O O Hf O O Hf O O O O O Hf Hf Hf O Hf O O O O Hf O O O Hf O O Hf Hf O O O O O O O Hf O O O Hf Hf Hf O O O O O O O O Hf O O O Hf Hf Hf O Hf O Hf O O Hf O O O O Hf Hf Hf O O O Na O La La O O O O La Na La Na O O Na", "tags": "0101110100101101000010010111110001110000000001010000111101111101111110002112122122111122222122111122112112122111211221212211211212222112112212211111111111111111", "positions_angstrom": [[8.918, 8.432, 8.437], [3.242, 10.412, 12.371], [9.775, 1.052, 7.204], [7.844, 10.214, 10.191], [9.792, 8.647, 10.799], [5.487, 0.546, 11.13], [4.837, 8.443, 8.035], [10.34, 6.598, 12.158], [6.283, 1.078, 8.651], [0.777, 1.049, 6.616], [6.018, 7.278, 11.247], [5.702, 6.305, 5.607], [0.865, 0.425, 11.155], [5.004, 6.663, 10.081], [7.134, 6.383, 6.479], [1.598, 10.27, 12.462], [3.78, 4.45, 5.352], [2.109, 9.531, 5.491], [1.842, 8.138, 6.333], [5.511, 2.351, 8.006], [9.455, 8.819, 13.469], [2.535, 3.349, 7.306], [4.111, 5.93, 6.003], [8.616, 3.363, 10.458], [6.579, 3.515, 7.783], [0.84, 5.943, 14.594], [0.431, 1.474, 10.026], [5.322, 6.397, 15.951], [10.284, 8.197, 12.267], [8.467, 8.751, 9.935], [4.159, 5.885, 7.627], [8.142, 3.76, 7.505], [2.794, 3.078, 8.875], [3.314, 2.637, 16.291], [2.3, 4.222, 11.741], [10.485, 5.473, 13.332], [8.94, 2.442, 6.904], [2.239, 0.499, 6.19], [9.228, 8.556, 6.847], [8.087, 7.658, 6.077], [5.133, 6.892, 8.47], [8.111, 5.044, 6.48], [3.501, 2.99, 6.041], [4.367, 2.756, 9.074], [4.866, 2.257, 6.531], [2.968, 5.617, 12.277], [2.849, 6.98, 5.684], [7.394, 2.278, 10.671], [3.508, 9.333, 8.365], [3.264, 0.193, 7.471], [6.653, 6.576, 8.021], [2.259, 8.384, 7.902], [7.323, 7.744, 10.444], [2.933, 2.854, 12.187], [0.752, 4.258, 12.516], [4.355, 9.883, 11.351], [0.204, 7.961, 6.389], [2.364, 4.268, 9.997], [10.031, 2.636, 10.729], [6.554, 6.335, 12.456], [5.148, 8.537, 11.843], [0.904, 0.241, 13.807], [8.663, 4.085, 9.016], [6.775, 0.876, 10.169], [3.546, 9.563, 9.957], [8.218, 4.544, 11.447], [7.54, 5.021, 12.833], [1.807, 1.873, 9.289], [8.872, 5.251, 13.791], [9.102, 10.183, 6.594], [2.8, 1.732, 5.259], [9.939, 0.973, 8.824], [10.411, 8.055, 23.315], [1.7, 2.736, 20.021], [7.24, 2.308, 18.335], [6.911, 2.807, 23.317], [1.378, 8.639, 12.285], [1.664, 4.1, 23.689], [3.411, 1.332, 21.927], [7.092, 10.262, 18.026], [10.409, 9.306, 21.731], [3.411, 2.806, 23.315], [5.447, 1.044, 18.195], [10.464, 9.085, 19.708], [4.875, 2.43, 16.748], [10.12, 9.604, 15.26], [8.661, 1.661, 23.741], [3.411, 6.583, 21.929], [6.912, 6.582, 21.929], [8.659, 9.35, 23.689], [8.661, 5.47, 22.216], [5.144, 10.39, 16.459], [10.412, 6.584, 21.925], [1.66, 1.659, 23.739], [1.488, 1.352, 18.644], [1.707, 5.252, 20.118], [3.253, 0.225, 18.214], [0.048, 4.131, 19.576], [3.411, 8.056, 23.316], [5.161, 1.66, 23.741], [1.647, 0.014, 20.173], [4.949, 2.701, 19.463], [10.41, 1.333, 21.928], [8.68, 10.482, 20.045], [3.702, 8.16, 17.675], [5.162, 6.91, 23.741], [5.057, 6.571, 18.248], [6.91, 9.305, 21.732], [10.41, 4.057, 21.735], [5.273, 10.438, 19.962], [6.963, 8.97, 19.588], [8.791, 0.937, 17.998], [6.912, 8.055, 23.316], [1.642, 8.07, 19.506], [3.448, 3.898, 15.266], [5.157, 4.101, 23.69], [8.658, 4.102, 23.691], [6.706, 7.766, 17.882], [6.911, 1.333, 21.929], [2.681, 1.255, 15.722], [8.663, 6.909, 23.741], [5.161, 0.22, 22.216], [0.002, 5.272, 17.988], [10.135, 2.398, 18.512], [3.411, 4.056, 21.731], [3.322, 4.004, 19.53], [6.722, 3.895, 19.573], [1.66, 0.22, 22.214], [5.157, 5.231, 20.057], [5.161, 5.47, 22.217], [5.16, 9.35, 23.689], [8.66, 0.221, 22.216], [6.911, 4.055, 21.733], [8.802, 8.288, 16.048], [3.391, 9.104, 19.557], [1.659, 9.35, 23.687], [5.098, 7.911, 19.843], [6.671, 5.068, 17.931], [3.411, 9.304, 21.732], [10.411, 2.806, 23.317], [3.179, 9.717, 16.206], [1.66, 5.47, 22.217], [1.66, 6.91, 23.741], [8.605, 4.787, 19.998], [0.082, 10.334, 18.121], [1.565, 2.42, 13.95], [3.978, 8.551, 14.824], [8.746, 6.497, 17.532], [5.903, 4.235, 15.8], [1.323, 8.923, 16.007], [3.597, 5.251, 17.969], [8.835, 7.92, 19.439], [9.098, 0.647, 16.052], [3.123, 6.387, 14.528], [1.792, 6.571, 17.905], [6.368, 8.675, 15.739], [5.077, 2.663, 12.308], [6.558, 3.993, 13.55], [2.517, 2.909, 17.7], [2.297, 7.031, 10.65]]}, "structure_after_r2SCAN": {"cell_angstrom": [10.5, 10.5, 29.0], "elements": "O O Si O O O O O O O Si O O O Si Si O O Si Si O O Si Si O O Si O Si Si O Si Si Si Si Si O Si Si O Si O Si O O O O O Si O O O O O O Si O O O O O O O Si O O Si O O O O O Hf O O Hf O O O O O Hf Hf Hf O Hf O O O O Hf O O O Hf O O Hf Hf O O O O O O O Hf O O O Hf Hf Hf O O O O O O O O Hf O O O Hf Hf Hf O Hf O Hf O O Hf O O O O Hf Hf Hf O O O Na O La La O O O O La Na La Na O O Na", "tags": "0101110100101101000010010111110001110000000001010000111101111101111110002112122122111122222122111122112112122111211221212211211212222112112212211111111111111111", "positions_angstrom": [[8.918, 8.432, 8.437], [3.317, 10.369, 12.378], [9.775, 1.052, 7.204], [7.838, 10.191, 10.184], [9.798, 8.614, 10.799], [5.527, 0.576, 11.143], [4.837, 8.443, 8.035], [10.519, 6.516, 12.051], [6.283, 1.078, 8.651], [0.777, 1.049, 6.616], [6.057, 7.257, 11.217], [5.702, 6.305, 5.607], [0.915, 0.388, 11.111], [5.018, 6.635, 10.075], [7.134, 6.383, 6.479], [1.677, 10.216, 12.392], [3.78, 4.45, 5.352], [2.109, 9.531, 5.491], [1.842, 8.138, 6.333], [5.511, 2.351, 8.006], [9.63, 8.653, 13.474], [2.535, 3.349, 7.306], [4.111, 5.93, 6.003], [8.674, 3.358, 10.449], [6.579, 3.515, 7.783], [0.966, 5.861, 14.53], [0.462, 1.453, 10.013], [5.69, 6.181, 15.801], [10.402, 8.113, 12.202], [8.479, 8.736, 9.939], [4.159, 5.885, 7.627], [8.142, 3.76, 7.505], [2.794, 3.078, 8.875], [3.65, 2.359, 16.069], [2.32, 4.112, 11.717], [10.589, 5.428, 13.279], [8.94, 2.442, 6.904], [2.239, 0.499, 6.19], [9.228, 8.556, 6.847], [8.087, 7.658, 6.077], [5.133, 6.892, 8.47], [8.111, 5.044, 6.48], [3.501, 2.99, 6.041], [4.367, 2.756, 9.074], [4.866, 2.257, 6.531], [3.075, 5.444, 12.285], [2.849, 6.98, 5.684], [7.458, 2.276, 10.655], [3.508, 9.333, 8.365], [3.264, 0.193, 7.471], [6.653, 6.576, 8.021], [2.259, 8.384, 7.902], [7.353, 7.694, 10.393], [2.884, 2.684, 12.038], [0.796, 4.169, 12.49], [4.416, 9.887, 11.328], [0.204, 7.961, 6.389], [2.348, 4.266, 9.972], [10.086, 2.629, 10.708], [6.617, 6.324, 12.424], [5.233, 8.549, 11.772], [1.001, 0.134, 13.758], [8.663, 4.085, 9.016], [6.803, 0.89, 10.171], [3.586, 9.608, 9.94], [8.333, 4.59, 11.39], [7.633, 5.021, 12.767], [1.814, 1.859, 9.244], [8.956, 5.283, 13.731], [9.102, 10.183, 6.594], [2.8, 1.732, 5.259], [9.939, 0.973, 8.824], [10.804, 7.785, 23.095], [2.099, 2.449, 19.798], [7.605, 2.057, 18.132], [7.304, 2.537, 23.098], [1.478, 8.595, 12.14], [2.057, 3.83, 23.47], [3.804, 1.062, 21.708], [7.45, 9.994, 17.839], [10.802, 9.037, 21.512], [3.804, 2.536, 23.096], [5.813, 0.776, 17.989], [10.85, 8.832, 19.488], [5.207, 2.134, 16.515], [10.46, 9.379, 15.24], [9.054, 1.392, 23.522], [3.804, 6.313, 21.71], [7.305, 6.312, 21.71], [9.053, 9.08, 23.47], [9.054, 5.2, 21.997], [5.53, 10.12, 16.239], [10.805, 6.314, 21.706], [2.053, 1.39, 23.52], [1.863, 1.083, 18.41], [2.104, 4.976, 19.887], [3.65, -0.025, 18.005], [0.44, 3.835, 19.366], [3.804, 7.786, 23.097], [5.554, 1.39, 23.521], [2.013, -0.249, 19.939], [5.33, 2.448, 19.232], [10.804, 1.063, 21.709], [9.091, 10.236, 19.824], [4.065, 7.902, 17.478], [5.555, 6.64, 23.522], [5.428, 6.329, 18.066], [7.303, 9.036, 21.513], [10.803, 3.787, 21.515], [5.646, 10.183, 19.756], [7.338, 8.702, 19.392], [9.139, 0.686, 17.84], [7.306, 7.785, 23.097], [2.018, 7.813, 19.315], [3.749, 3.605, 15.027], [5.55, 3.831, 23.47], [9.051, 3.832, 23.472], [7.084, 7.489, 17.723], [7.304, 1.063, 21.71], [3.0, 0.976, 15.52], [9.056, 6.64, 23.522], [5.554, -0.05, 21.997], [0.41, 4.951, 17.769], [10.516, 2.113, 18.319], [3.804, 3.786, 21.512], [3.705, 3.731, 19.309], [7.097, 3.631, 19.376], [2.053, -0.05, 21.994], [5.534, 4.969, 19.842], [5.554, 5.2, 21.997], [5.553, 9.08, 23.47], [9.053, -0.049, 21.997], [7.304, 3.785, 21.514], [9.184, 8.047, 16.007], [3.766, 8.855, 19.358], [2.052, 9.081, 23.468], [5.46, 7.659, 19.658], [7.055, 4.816, 17.746], [3.804, 9.035, 21.512], [10.804, 2.536, 23.098], [3.566, 9.459, 16.002], [2.053, 5.2, 21.997], [2.053, 6.64, 23.522], [8.997, 4.516, 19.756], [0.457, 10.041, 17.835], [1.657, 2.307, 13.951], [4.344, 8.287, 14.618], [9.125, 6.179, 17.408], [6.212, 4.008, 15.681], [1.748, 8.614, 15.752], [4.009, 4.968, 17.714], [9.217, 7.671, 19.26], [9.367, 0.433, 15.894], [3.312, 6.214, 14.547], [2.17, 6.258, 17.817], [6.779, 8.398, 15.562], [5.003, 2.637, 12.483], [6.696, 3.908, 13.4], [2.868, 2.653, 17.476], [2.294, 6.823, 10.67]]}, "run_times": ["melt and quench of 2 cells with the learned potential PET-MAD, 64 runs (160 atoms): 2,275 to 6,032 s each on 4 vCPUs (AMD EPYC, Intel Xeon).", "r²SCAN relaxation, 125 runs (160 atoms): 146 to 963 s each on 16 vCPUs (AMD EPYC, Intel Xeon).", "HSE06 single point, 4 runs (160 atoms): 442 to 851 s each on 16 vCPUs (AMD EPYC, Intel Xeon)."]}